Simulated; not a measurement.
{"title": "Hydrogen abstraction by a radical, on α-cristobalite SiO₂(101) with 4.9 single silanols per nm²: first ZnMe₂ binds at O–H and loses Me as CH₄; and in this step the radical H takes a hydrogen from the grafted group's Me", "sort": "hydrogen abstraction by a radical", "process": "Steps of this sort occur in a plasma's half-cycle of atomic layer deposition. These molecules and this surface are one of many combinations that were calculated for comparison, and need not be a working process.", "equation": "O–ZnMe* + H → O–Zn(CH₂)* + H₂", "notation": "A star marks what is bound to the surface. The atoms before a grafted atom count the surface's hydrogens that its ligands have taken, and it may be bonded to more. Me is methyl.", "surface": "α-cristobalite SiO₂(101) with 4.9 single silanols per nm², carrying the product of O–H* + ZnMe₂ → O–ZnMe* + CH₄. Its Zn atom is bonded to one O of the face's own", "molecules": ["ZnMe₂, dimethylzinc", "H, hydrogen atom"], "series": [{"series": "on α-cristobalite SiO₂(101) with 4.9 single silanols per nm²: first ZnL₂ binds at O–H and loses L as HL; and in this step the radical H takes a hydrogen from the grafted group's L", "what_changes": "the ligand L", "here": "Me"}, {"series": "on α-cristobalite SiO₂(101) with 4.9 single silanols per nm²: first ZnMe₂ binds at O–H and loses Me as CH₄; and in this step the radical R takes a hydrogen from the grafted group's Me", "what_changes": "the radical R", "here": "H"}], "method": {"slab": "The slab was cut from the bulk crystal, with two sheets of tetrahedra. Its lowest layers are held at the bulk's places, and their cut bonds are capped with H. Its top was annealed with the learned potential PET-MAD-S 1.6, and r²SCAN+rVV10 then chose among several forms. The cell has r²SCAN+rVV10's own lattice constants. For this record DFT relaxed all but the 40 held atoms of the slab's 116 (ZnSi₃₂CH₁₈O₆₄), in a periodic cell of 12.86 by 12.86 Å at 99° (1.63 nm²) that is 25 Å high.", "dft": "Plane-wave PAW DFT in our DFT code, with a cutoff of 540 eV (around which the plane waves fade out), the Γ point alone, Gaussian smearing of 0.01 eV and a dipole correction. Each gas is one molecule in a box, at the same cutoff. Structures were converged on r²SCAN+rVV10's own forces, to 0.03 eV/Å unless a doubt says otherwise, by our optimiser, in which a learned potential only chooses the next point. Each energy is then a single point with a search for lower electronic states, magnetic ones included. The values in HSE06-D3(BJ), rev-vdW-DF2, RPBE and ωB97M-V are such single points on r²SCAN+rVV10's structures, and not those methods' own minima or saddles. RPBE has no dispersion term, so can put a state that dispersion binds, as it does a large adsorbed molecule, far too high.", "search": "The radical was set down by rule at the 2 most open sites, and the path was sought in DFT from there, with no wider search. Each saddle has a negative curvature in DFT, and was followed down on both sides. Another path, or another reaction altogether, may exist.", "clusters": "A value “on a cluster” is the slab's in ωB97M-V, plus the named method's less ωB97M-V's on CH9O2SiZn, which is cut from each structure around the reacting atoms, with H on its 4 cut bonds. A gas is its own cluster. Those runs are our DFT code's, all-electron and scalar-relativistic, with the functionals in x2c-TZVPPall with added diffuse functions, and with no counterpoise correction. CCSD(T) is on restricted Hartree–Fock orbitals, with a frozen core and frozen natural orbitals, in x2c-TZVPPall, and MP2 adds the step to x2c-QZVPPall with diffuse functions, without extrapolating. Whatever the cluster leaves out, such as most of a molecule's binding by dispersion, stays the hybrid's. As a test of the cut, the change from r²SCAN+rVV10 to ωB97M-V in the barrier differs by 0.06 eV between cluster and slab, or 30% of that value.", "zero_point_terms": "They are harmonic, from the vibrations of 6 atoms at and around the reacting bonds, with all the others held. Each is for r²SCAN+rVV10's own states, and needn't suit a method whose value is between others.", "warnings": "The optimiser's points go through the program's interface for dynamics, which can warn of a trajectory's energy whenever the search jumps to an unrelated structure. A real change of electronic state at a given structure shows against its single point, and is then listed as a doubt."}, "known_errors": ["This sort of step hasn't been checked against measurements. Where 17 of our saddles' energies from the gas were set against experiments, mostly for small molecules on silicon and metals, r²SCAN+rVV10 was off by 0.38 eV on average (70% of their mean size), and too low in 16. On the same structures the error was 0.30 eV (55%) in rev-vdW-DF2, 0.28 eV (51%) in RPBE.", "On our structures, mostly of non-metals, VASP's single points repeated 133 of r²SCAN+rVV10's barriers to 0.008 eV on average (1% of their mean size), and 159 reaction energies to 0.012 eV (1%). A finer k-mesh moved such values by under 0.01 eV on average (under 1%), and by 0.17 eV at most.", "Energies are electronic ones, extrapolated to no smearing, with no zero-point, thermal or entropy terms and no spin–orbit coupling. They hold for this slab and coverage, and the slab's size wasn't varied for this case."], "reacting_bonds": {"site_and_mechanism": "from a CH₃ bonded to one Zn", "bonds_to_form": ["H117–H115"], "bonds_to_break": ["C113–H115"]}, "outcome": "One saddle was found on the path.", "values": [{"quantity": "barrier", "definition": "The energy of the saddle less that of the path's start. That minimum lies above the reactants apart in ωB97M-V, so there the rise from the gas is larger.", "eV": {"r²SCAN+rVV10": 0.19, "CCSD(T) on a cluster": 0.38, "HSE06-D3(BJ)": 0.3, "rev-vdW-DF2": 0.15, "RPBE": 0.22, "ωB97M-V": 0.34}, "agreement": "The slab's 4 methods with dispersion span 0.19 eV, or 100% of r²SCAN+rVV10's value.", "zero_point_term_to_add_eV": {"r²SCAN+rVV10": -0.07}}, {"quantity": "saddle's energy from the gas", "definition": "The energy of the saddle less that of the reactants apart. It's negative where the saddle lies below the gas's level.", "eV": {"r²SCAN+rVV10": 0.1, "CCSD(T) on a cluster": 0.38, "HSE06-D3(BJ)": 0.28, "rev-vdW-DF2": 0.08, "RPBE": 0.31, "ωB97M-V": 0.4}, "agreement": "The slab's 4 methods with dispersion agree on the sign, and span 0.32 eV. RPBE, without dispersion, has the same sign as r²SCAN+rVV10.", "zero_point_term_to_add_eV": {"r²SCAN+rVV10": -0.04}}, {"quantity": "reverse barrier", "definition": "The energy of the saddle less that of the path's end.", "eV": {"r²SCAN+rVV10": 0.35, "CCSD(T) on a cluster": 0.53, "HSE06-D3(BJ)": 0.34, "rev-vdW-DF2": 0.29, "RPBE": 0.38, "ωB97M-V": 0.5}, "agreement": "The slab's 4 methods with dispersion span 0.21 eV, or 60% of r²SCAN+rVV10's value.", "zero_point_term_to_add_eV": {"r²SCAN+rVV10": -0.03}}, {"quantity": "largest rise", "definition": "Each method's own largest rise from one state to a later one, between the reactants and the products, among the states that it calculated. In r²SCAN+rVV10 it's from the path's start to the saddle.", "eV": {"r²SCAN+rVV10": 0.19, "CCSD(T) on a cluster": 0.38, "HSE06-D3(BJ)": 0.3, "rev-vdW-DF2": 0.15, "RPBE": 0.31, "ωB97M-V": 0.4}, "agreement": "The slab's 4 methods with dispersion span 0.25 eV, or 132% of r²SCAN+rVV10's value.", "zero_point_term_to_add_eV": {"r²SCAN+rVV10": -0.07}}, {"quantity": "adsorption energy", "definition": "The energy of the path's start less that of the reactants apart. It's negative where the gas binds, before it reacts. That state is only where the aimed path led, and no other place was searched.", "eV": {"r²SCAN+rVV10": -0.09, "CCSD(T) on a cluster": 0.01, "HSE06-D3(BJ)": -0.03, "rev-vdW-DF2": -0.08, "RPBE": 0.09, "ωB97M-V": 0.06}, "agreement": "The slab's 4 methods with dispersion disagree on the sign, and span 0.15 eV. RPBE, without dispersion, has the opposite sign to r²SCAN+rVV10.", "zero_point_term_to_add_eV": {"r²SCAN+rVV10": 0.03}}, {"quantity": "reaction energy", "definition": "The energy of the products apart less that of the reactants apart. It's negative where the step releases energy. The surface after was relaxed from this path's end, and may not be in its lowest form.", "eV": {"r²SCAN+rVV10": -0.16, "CCSD(T) on a cluster": -0.05, "HSE06-D3(BJ)": 0.05, "rev-vdW-DF2": -0.13, "RPBE": -0.1, "ωB97M-V": 0.01}, "agreement": "The slab's 4 methods with dispersion disagree on the sign, and span 0.21 eV, or 131% of r²SCAN+rVV10's value. RPBE, without dispersion, has the same sign as r²SCAN+rVV10.", "zero_point_term_to_add_eV": {"r²SCAN+rVV10": -0.1}}, {"quantity": "reaction energy before anything leaves", "definition": "The energy of the path's end less that of the reactants apart.", "eV": {"r²SCAN+rVV10": -0.25, "CCSD(T) on a cluster": -0.15, "HSE06-D3(BJ)": -0.06, "rev-vdW-DF2": -0.22, "RPBE": -0.07, "ωB97M-V": -0.09}, "agreement": "The slab's 4 methods with dispersion agree on the sign, and span 0.19 eV, or 76% of r²SCAN+rVV10's value. RPBE, without dispersion, has the same sign as r²SCAN+rVV10.", "zero_point_term_to_add_eV": {"r²SCAN+rVV10": 0.0}}, {"quantity": "desorption energy of what leaves", "definition": "The energy of the products apart less that of the path's end. It includes the surface's relaxation afterwards, and no barrier to it was searched for.", "eV": {"r²SCAN+rVV10": 0.09, "CCSD(T) on a cluster": 0.1, "HSE06-D3(BJ)": 0.11, "rev-vdW-DF2": 0.08, "RPBE": -0.03, "ωB97M-V": 0.1}, "agreement": "The slab's 4 methods with dispersion agree on the sign, and span 0.03 eV.", "zero_point_term_to_add_eV": {"r²SCAN+rVV10": -0.09}}], "rate_constants": {"about": "log₁₀ of rates in s⁻¹ over one saddle at one site, by harmonic transition-state theory. Each takes its method's energies, and r²SCAN+rVV10's quantum vibrations of the atoms that the zero-point terms cover, with those under 50 cm⁻¹ raised to that. The spread is that of the methods with dispersion. It isn't the whole error, since tunnelling, other paths, anharmonic motion and the other atoms' entropy are left out. None is given where a barrier is too low for the theory, or from a molecule that the method binds by under 3kT. They haven't been checked against measurements, and aren't rates of growth or etching.", "tables": [{"of": "From the gas over the saddle. It's for a free site and an ideal gas at 1 Torr, and holds while adsorbed molecules mostly desorb again. None is given where they would mostly fill the site.", "rates": [{"celsius": 100, "log10_per_second": {"r²SCAN+rVV10": 4.1, "CCSD(T) on a cluster": 0.2, "HSE06-D3(BJ)": 1.7, "rev-vdW-DF2": 4.4, "RPBE": 1.2, "ωB97M-V": -0.1}, "spread_in_decades": 4.5}, {"celsius": 200, "log10_per_second": {"r²SCAN+rVV10": 4.2, "CCSD(T) on a cluster": 1.1, "HSE06-D3(BJ)": 2.3, "rev-vdW-DF2": 4.4, "RPBE": 1.9, "ωB97M-V": 0.9}, "spread_in_decades": 3.5}, {"celsius": 300, "log10_per_second": {"r²SCAN+rVV10": 4.2, "CCSD(T) on a cluster": 1.7, "HSE06-D3(BJ)": 2.7, "rev-vdW-DF2": 4.4, "RPBE": 2.4, "ωB97M-V": 1.5}, "spread_in_decades": 2.9}, {"celsius": 400, "log10_per_second": {"r²SCAN+rVV10": 4.3, "CCSD(T) on a cluster": 2.2, "HSE06-D3(BJ)": 3.0, "rev-vdW-DF2": 4.5, "RPBE": 2.7, "ωB97M-V": 2.0}, "spread_in_decades": 2.5}]}]}, "notes": ["A separate search over sites and conformers found no product of this equation alone that lies more than 0.05 eV below this path's."], "states": {"about": "All of these are r²SCAN+rVV10's, unless a key names another method. An atom's number is its place in the cell, and a bonded neighbour is any atom within about 1.3 times the sum of the covalent radii, which at a saddle can be a mere contact. Energies count from the surface before the step, with any arriving gas far away. An imaginary wavenumber is from DFT's curvature along a direction that the optimiser's model gave, so its size is a lower limit. Stiff vibrations are the harmonic ones above 1300 cm⁻¹, of the atoms around the reacting bonds alone. Atoms' moments are Hirshfeld's. A slab's gap and edges are those of the whole thin slab at its k-points, surface states and underside included, so they aren't the material's own. Where a molecule has no bound empty level, its LUMO is a state of its box. The dipole is the whole cell's, and is positive where its positive end is on top.", "in_order": [{"state": "the surface before the step", "is": "a minimum", "lengths_Å": {"C113–H115": 1.09}, "stiff_vibrations_per_cm": [1455, 1459, 3030, 3110, 3123], "bonded_neighbours_Å": {"C113": "H114 1.09, H115 1.09, H116 1.09, Zn112 1.90", "H115": "C113 1.09"}, "bader_charges_e": {"C113": -0.34, "H115": 0.0}, "gap_eV": {"r²SCAN+rVV10": 5.63, "HSE06-D3(BJ)": 6.39}, "band_edges_from_the_vacuum_eV": {"r²SCAN+rVV10": {"highest_filled": -7.16, "lowest_empty": -1.53}, "HSE06-D3(BJ)": {"highest_filled": -7.76, "lowest_empty": -1.37}}, "dipole_e_Å": 0.07}, {"state": "the arriving gas", "is": "an atom of H", "bonded_neighbours_Å": {"H117": "none"}, "bader_charges_e": {"H117": 0.0}, "moments_muB": {"molecule": 1.0, "H117": 1.0}}, {"state": "the path's start", "is": "a minimum", "energy_eV": -0.09, "lengths_Å": {"H117–H115": 2.6, "C113–H115": 1.09}, "stiff_vibrations_per_cm": [1442, 1451, 3029, 3104, 3117], "bonded_neighbours_Å": {"C113": "H116 1.09, H114 1.09, H115 1.09, Zn112 1.91", "H115": "C113 1.09", "H117": "none"}, "bader_charges_e": {"C113": -0.33, "H115": -0.01, "H117": 0.02}, "moments_muB": {"cell": 1.0, "H117": 0.82}, "gap_eV": {"r²SCAN+rVV10": 3.42, "HSE06-D3(BJ)": 5.03}, "dipole_e_Å": 0.08}, {"state": "the saddle", "is": "a saddle", "energy_eV": 0.1, "lengths_Å": {"H117–H115": 0.92, "C113–H115": 1.37}, "angles_deg": {"C113–H115–H117": 177}, "imaginary_wavenumber_per_cm": 967, "stiff_vibrations_per_cm": [1358, 1739, 3084, 3168], "bonded_neighbours_Å": {"C113": "H116 1.09, H114 1.09, H115 1.37, Zn112 1.90", "H115": "H117 0.92, C113 1.37", "H117": "H115 0.92"}, "bader_charges_e": {"C113": -0.42, "H115": 0.09, "H117": -0.12}, "moments_muB": {"cell": 1.0, "C113": 0.44, "H117": 0.33}, "gap_eV": {"r²SCAN+rVV10": 2.37, "HSE06-D3(BJ)": 3.08}, "dipole_e_Å": 0.09}, {"state": "the path's end", "is": "a minimum", "energy_eV": -0.25, "lengths_Å": {"H117–H115": 0.75, "C113–H115": 2.76}, "stiff_vibrations_per_cm": [1359, 3106, 3199, 4320], "bonded_neighbours_Å": {"C113": "H116 1.09, H114 1.09, Zn112 1.87", "H115": "H117 0.75", "H117": "H115 0.75"}, "bader_charges_e": {"C113": -0.44, "H115": 0.0, "H117": 0.01}, "moments_muB": {"cell": 1.0, "C113": 0.76}, "gap_eV": {"r²SCAN+rVV10": 3.16, "HSE06-D3(BJ)": 3.86}, "dipole_e_Å": 0.07}, {"state": "the surface after the step", "is": "a minimum", "stiff_vibrations_per_cm": [1359, 3111, 3204], "bonded_neighbours_Å": {"C113": "H116 1.09, H114 1.09, Zn112 1.87"}, "bader_charges_e": {"C113": -0.44}, "moments_muB": {"cell": 1.0, "C113": 0.77}, "gap_eV": {"r²SCAN+rVV10": 3.17, "HSE06-D3(BJ)": 3.84}, "band_edges_from_the_vacuum_eV": {"r²SCAN+rVV10": {"highest_filled": -5.79, "lowest_empty": -2.62}, "HSE06-D3(BJ)": {"highest_filled": -6.28, "lowest_empty": -2.44}}, "dipole_e_Å": 0.05}, {"state": "the leaving gas", "is": "a molecule of H₂", "lengths_Å": {"H117–H115": 0.74}, "stiff_vibrations_per_cm": [4432], "bonded_neighbours_Å": {"H115": "H117 0.74", "H117": "H115 0.74"}, "bader_charges_e": {"H115": 0.0, "H117": 0.0}, "homo_lumo_gap_eV": {"r²SCAN+rVV10": 10.91, "HSE06-D3(BJ)": 11.49}}]}, "structures": {"about": "Positions in Å of the reacting groups and the atoms that hold them, with the vacuum along +z. The slab is periodic in its plane, so two bonded atoms may be printed a cell apart. The minima and saddles are r²SCAN+rVV10's.", "the path's start": "Zn112 2.69 10.70 15.03; C113 3.42 9.82 16.55; H114 3.17 10.35 17.47; H115 4.51 9.78 16.47; H116 3.05 8.80 16.62; H117 6.83 10.18 15.36", "the saddle": "Zn112 2.78 10.66 14.97; C113 3.56 9.75 16.44; H114 3.47 10.17 17.44; H115 4.90 9.92 16.21; H116 3.51 8.67 16.45; H117 5.81 10.01 16.10", "the path's end": "Zn112 2.70 10.71 15.02; C113 3.40 9.86 16.53; H114 3.53 10.34 17.50; H115 6.12 9.98 16.07; H116 3.65 8.80 16.53; H117 6.80 10.05 15.77"}, "run_times": ["search for the lowest product with the learned potential PET-MAD and D3(BJ), 2 runs (117 to 121 atoms): 225 to 305 s each on 16 vCPUs (Intel Xeon).", "first guesses at the step's saddles with the learned potential PET-MAD and D3(BJ) (121 atoms): 556 s on 16 vCPUs (AMD EPYC).", "relaxations with a learned potential, and not DFT (116 atoms): 41 s on one shared H100.", "checks of the proposed structures with the learned potential PET-MAD and D3(BJ) (121 atoms): 78 s on 8 vCPUs (AMD EPYC).", "r²SCAN+rVV10 relaxation in our DFT code, with the learned potential PET-MAD choosing the steps, 11 runs (112 to 116 atoms): 32 to 360 s each on 16 vCPUs (AMD EPYC, Intel Xeon).", "r²SCAN+rVV10 single point in our DFT code, with a search for lower electronic states, 14 runs (112 to 117 atoms): 43 to 213 s each on 16 vCPUs (AMD EPYC, Intel Xeon, Intel Xeon 6975P-C).", "r²SCAN+rVV10 relaxation of a molecule in our DFT code, with the learned potential PET-MAD choosing the steps, 3 runs (1 to 9 atoms): 15 to 27 s each on 8 vCPUs (AMD EPYC).", "r²SCAN+rVV10 single point of a molecule in our DFT code, with a search for lower electronic states, 3 runs (1 to 9 atoms): 19 to 44 s each on 8 vCPUs (AMD EPYC, AMD EPYC 9755).", "r²SCAN+rVV10 search for saddles and their ends in our DFT code, with the learned potential PET-MAD choosing the steps (117 atoms): 1,259 s on 16 vCPUs (AMD EPYC).", "rev-vdW-DF2 single point of a molecule in our DFT code, with a search for lower electronic states, 2 runs (1 to 2 atoms): 13 to 17 s each on 8 vCPUs (AMD EPYC, AMD EPYC 9755).", "RPBE single point of a molecule in our DFT code, with a search for lower electronic states, 2 runs (1 to 2 atoms): 5 to 10 s each on 8 vCPUs (AMD EPYC, AMD EPYC 9755).", "HSE06-D3(BJ) single point of a molecule in our DFT code, with a search for lower electronic states, 2 runs (1 to 2 atoms): 9 to 11 s each on 8 vCPUs (AMD EPYC, AMD EPYC 9755).", "ωB97M-V single point of a molecule in our DFT code, with a search for lower electronic states, 2 runs (1 to 2 atoms): 31 to 47 s each on 8 vCPUs (AMD EPYC, AMD EPYC 9755).", "rev-vdW-DF2 single point in our DFT code, with a search for lower electronic states (116 atoms): 37 s on 16 vCPUs (AMD EPYC).", "RPBE single point in our DFT code, with a search for lower electronic states (116 atoms): 102 s on 16 vCPUs (Intel Xeon).", "HSE06-D3(BJ) single point in our DFT code, with a search for lower electronic states (116 atoms): 15 s on one H100.", "ωB97M-V single point in our DFT code, with a search for lower electronic states (116 atoms): 30 s on one H100.", "rev-vdW-DF2 single points on 4 structures in our DFT code, with a search for lower electronic states (117 atoms): 590 s on 16 vCPUs (Intel Xeon).", "RPBE single points on 4 structures in our DFT code, with a search for lower electronic states (117 atoms): 185 s on 16 vCPUs (AMD EPYC).", "HSE06-D3(BJ) single points on 4 structures in our DFT code, with a search for lower electronic states (117 atoms): 60 s on one H100.", "ωB97M-V single points on 4 structures in our DFT code, with a search for lower electronic states (117 atoms): 114 s on one H100.", "r²SCAN+rVV10 force constants by finite differences in our DFT code, 5 runs (115 to 117 atoms): 303 to 1,178 s each on 16 vCPUs (AMD EPYC, Intel Xeon).", "r²SCAN+rVV10 force constants by finite differences in our DFT code, 2 runs (1 to 2 atoms): 34 to 53 s each on 8 vCPUs (AMD EPYC, AMD EPYC 9755).", "single points of a molecule or a capped cluster in HSE06-D3(BJ), ωB97M-V, r²SCAN+rVV10, in a triple-zeta basis, in our DFT code, 7 runs (1 to 14 atoms): 3 to 25 s each on 8 vCPUs (AMD EPYC, AMD EPYC 9755).", "CCSD(T) of a molecule or a capped cluster in a triple-zeta basis, with MP2 in a quadruple-zeta one, in our DFT code, 5 runs (12 to 14 atoms): 20 to 398 s each on 16 vCPUs (AMD EPYC, Intel Xeon).", "CCSD(T) of a molecule or a capped cluster in a triple-zeta basis, with MP2 in a quadruple-zeta one, in our DFT code, 2 runs (1 to 2 atoms): 2 to 3 s each on 8 vCPUs (AMD EPYC, AMD EPYC 9755)."]}